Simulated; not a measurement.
{"title": "A matched pair for the selective deposition of TiN: TiI₄, with BuSH as the inhibitor, on Cu(111) and on SiO₂", "precursor": "TiI₄ [titanium tetraiodide]", "inhibitor": "BuSH [butanethiol]", "co-reactant": "NH₃ [ammonia]", "series": ["Selective deposition: TiI₄ [titanium tetraiodide], after BuSH [butanethiol], on two surfaces. The first is each member in turn, and the second is amorphous SiO₂ with 4.1 OH per nm²", "Selective deposition: each precursor, after BuSH [butanethiol], on two surfaces. The first is bare Cu(111), and the second is amorphous SiO₂ with 4.1 OH per nm²"], "method": "Plane-wave PAW DFT, on periodic slabs. Learned potentials quenched any glass and proposed the poses and paths, and r²SCAN+rVV10 refined the lowest, so it gives the structures, bond lengths and charges. The other functionals' energies are single points on those structures, with hybrids only where the slab has a gap. A lower pose or path may exist, and only a few sorts of first reaction were searched. On a layer those were up to three sorts at what is left of the surface, and one attack on the inhibitor.", "known_errors": "Such calculations failed our test of whether they predict a measured selectivity. A kinetic rule, which we fixed beforehand, turned their energies into a call of growth on one surface, on the other, or with no selectivity. It was right for 22 of 50 published cases (44%), where always saying “no selectivity” is right for 25. Of the 25 selective cases it got 6 and had 3 backwards, and it called 9 of the other 25 selective. Where all the functionals agreed it was right for 19 of 38. On 24 further cases it got 11, as does that same guess. This tests the slabs, the energies and that rule together, and says nothing of any one energy's accuracy. The simpler comparisons of rates that are given here weren't tested themselves, and neither they nor the methods' agreement should be read as a forecast of whether or where a film grows. Each surface is one small, ideal patch, which is taken to stay as it is. A rate is that of the most reactive site that was found, however scarce, so a face with few such sites can seem as reactive as one with many. Steps, grain boundaries, dirt, later reactions, the precursor's decomposition in the gas and the growth of nuclei are left out, so a ratio of first steps' rates isn't a film's selectivity. This method's transition states missed our check against measurements: r²SCAN+rVV10 put 18 of 19, mostly of small molecules on silicon and metals, lower against the gas than experiments do, and was off by 0.38 eV on average (76% of their mean size, or 3.7 decades in a rate at 250 °C), and rev-vdW-DF2 by 0.30 eV (59%). A second check judged r²SCAN+rVV10's mean errors by pass marks that we fixed beforehand. Its measurements are mostly of small molecules, and its desorptions mostly of weakly bound ones, near 200 K. The 55 free-energy barriers to desorption from metals were 22% off, mostly too high, which passes, but is no better than guessing one value for all (rev-vdW-DF2 was 30% off, mostly too low, and misses). Without Au and Ag r²SCAN+rVV10's error is 32%, which would miss. The 31 on bare oxides and graphite were 18% off, which passes (rev-vdW-DF2 was 29% off, and misses). The 20 prefactors of desorption were 1.5 decades off, mostly too high, which only just passes, but is no better than guessing one value for all. The 16 free-energy barriers to a first reaction on metals were 26% off, mostly too low, which misses (rev-vdW-DF2 was 26% off, mostly too low, and misses). The 14 free-energy barriers to a layer's decomposition on metals were 51% off, mostly too high, which misses, and is no better than guessing one value for all (rev-vdW-DF2 was 50% off, and misses). The worst was four times too high, in a perfect layer that left its fragments no free site, and 3 more layers gave no value. The 10 chances that a precursor reacts at a collision were 4.2 decades off, too high in 8, which misses, and is no better than guessing one value for all (rev-vdW-DF2 was 4.0 decades off, too high in 8, and misses). About half of those references are our estimates from the dose that saturates a face, whereas the calculation is for its best site. The 12 chances that H₂ or CH₄ reacts at a collision with a metal were 1.6 decades off, too high in 12, which passes (rev-vdW-DF2 was 1.0 decades off, too high in 10, and passes). The 43 full layers' densities were 27% off, which misses. On metals the outcome was right for 42 of 43 molecules that react on heating, and 18 of 27 that leave whole, which misses. Another 5 of its slowest cases hadn't ended. No rate was checked for a precursor of Mo, Ru or Hf, on a native oxide, or for any precursor on a layer. The SiO₂ slab isn't in its lowest form. The values here count from the slab as it was prepared, unless they say otherwise.", "definitions": "Energies are electronic ones, in eV, with no zero-point term. A binding energy, a top and a reaction energy count from the surface and the molecule apart, and are negative where they lie lower. A reaction's top is its highest saddle, or what stands in for one, and its products may lie higher still. Its barrier is that top above the whole molecule's bound state, as it's given. No barrier was searched between that state and the gas or a path's start, so the desorption barrier is taken as the binding's size. A reaction's values are those of the site where its path was followed, and its product may lie lower at another. A table of the fastest reaction's rates takes each method's own fastest at each temperature. But on a layer each reaction's way in from the gas was followed too, and gives the top where it's the harder step. A layer's loss counts from the intact layer, with any co-reactant apart. It's that of one of the better-held molecules, so a weaker one may go sooner, and the last ones later. A method that has no value for it is given r²SCAN+rVV10's in the fates. Those and the uptakes are a freshly dosed layer's, before any co-reactant. A star marks what is bound to the surface, and ·H a molecule or ligand that has taken up a hydrogen.", "rates": {"about": "Rates are by transition-state theory, from each named method's energies on r²SCAN+rVV10's structures, with a value for each temperature. The spread is the range of the methods' logarithms. rev-vdW-DF2 and optB88-vdW are close kin, so their agreement shows little. Gases are ideal, with their translation, rigid rotation, symmetry number and spin. Calculated vibrations are r²SCAN+rVV10's harmonic ones, of the whole molecule and of the surface's light atoms that it engages. A small imaginary one counts as real, and any under 50 cm⁻¹ is raised to that. Vibrations from the clean face are r²SCAN+rVV10's harmonic ones for the same sort of state without the inhibitor, so they leave out any entropy that crowding takes. Estimated vibrations come from a rule of ours, which turns a gas's rigid motions into soft vibrations and is fitted to calculated ones, so their prefactors are only typical ones. On 919 calculated states, most of them outside that fit, it misses the free energy's thermal part by 12% on average (about 13-fold in a rate at 280 °C), and by far more with bulky ligands, so it's shifted to match a like calculated state where there is one. Every site is taken to cover 0.2 nm², to match the calculated one, to ignore its neighbours and to trap each molecule that strikes it while it's empty. Desorption follows from that by detailed balance. “At once” marks a constant over kT/h, about 10¹³ s⁻¹, where this theory fails and no spread is given. A reaction's rate is how fast an unreacted site is converted for good, if that were its only reaction. A product can fall back until its by-product leaves, or until a further step uses it up, which is assumed to take a second. Only the time that a site spends unreacted is counted, so a rate can exceed that step's. A layer's group that leaves as a molecule counts as lost only once it's in the gas. An H atom that splits off an arriving molecule on a metal is assumed not to return. The rate includes the wait for a molecule, so it can't exceed the collisions, and methods that all reach that limit may still differ on the barrier. Tunnelling, other conformers and a weakly bound molecule's free gliding are left out, so the spread isn't the whole error. These are single steps on an ideal face, and not rates of growth.", "celsius": [250, 400, 550], "pressures_Pa": {"precursor": 10, "inhibitor": 100, "co-reactant": 100}}, "surfaces": {"Cu(111)": {"is": "bare Cu(111)", "work_function_eV": {"r²SCAN+rVV10": 4.93}}, "SiO₂": {"is": "amorphous SiO₂ with 4.1 OH per nm²", "note": "This is one patch of 1.5 nm² of one glass, whose sites differ from each other and from other patches'. It has strained small rings, and hollows about 5 Å deep.", "slab's_band_edges_from_the_vacuum_eV": {"r²SCAN+rVV10": {"highest_filled": -8.15, "lowest_empty": -1.93}, "HSE06-D3(BJ)": {"highest_filled": -9.09, "lowest_empty": -1.75}}}}, "precursor_on_the_clean_surfaces": {"Cu(111)": {"cell": "0.88 nm², 64 atoms before the gas, 4×4 k-points and 510 eV", "whole_molecule": {"held_by": "3 bonds between its Ti and the face's Cu and 9 bonds between its I and the face's Cu", "shortest_distances_Å": {"its Ti to the face's Cu": 2.45, "its I to the face's Cu": 2.67}, "its_most_stretched_bond": "Ti–I, by 16%", "bader_charge_of_the_bound_molecule_e": -0.41, "binding_energy_eV": {"r²SCAN+rVV10": -3.23, "rev-vdW-DF2": -2.26, "optB88-vdW": -2.21, "spread": "1.02 eV (32%)"}, "vibrations": "calculated", "desorption": {"log10_prefactor_per_second_at_400_C": 16.7, "log10_rate_constant_per_second": {"r²SCAN+rVV10": [-13.2, -6.5, -2.3], "rev-vdW-DF2": [-3.8, 0.8, 3.6], "optB88-vdW": [-3.3, 1.2, 4.0], "spread": [9.9, 7.7, 6.3]}}}, "fastest_reaction_by_r²SCAN+rVV10_at_400_C": {"equation": "TiI₄ → TiI₃* + I*", "doubts": ["Some of these results are doubtful; see the notes after them."], "sort": "scission of its Ti–I bond", "lengths_at_its_top_Å": {"Ti–I, parting": 3.94}, "bader_charge_of_the_gas's_atoms_at_its_end_e": -0.23, "reaction_energy_eV": {"r²SCAN+rVV10": -3.08, "rev-vdW-DF2": -2.32, "optB88-vdW": -2.29, "spread": "0.79 eV (26%)"}, "vibrations": "calculated", "log10_prefactor_per_second_at_400_C": 12.4, "notes_on_the_results": {"doubts": ["By r²SCAN+rVV10 at 400 °C its product mostly falls back, so its rate rests on the assumed further step, and would be higher if that is quicker, as when its parts move apart on the metal or one of them desorbs."]}}}, "SiO₂": {"cell": "1.45 nm², 101 atoms before the gas, 1×1 k-points and 540 eV", "whole_molecule": {"held_by": "2 bonds between its Ti and the face's O and 1 hydrogen bond between its I and the face's H", "shortest_distances_Å": {"its Ti to the face's O": 2.2, "its I to the face's H": 2.68}, "its_most_stretched_bond": "Ti–I, by 7%", "bader_charge_of_the_bound_molecule_e": -0.02, "binding_energy_eV": {"r²SCAN+rVV10": -0.78, "rev-vdW-DF2": -0.57, "optB88-vdW": -0.82, "HSE06-D3(BJ)": -1.07, "ωB97M-V": -0.9, "spread": "0.50 eV (64%)"}, "vibrations": "calculated", "desorption": {"log10_prefactor_per_second_at_400_C": 18.0, "log10_rate_constant_per_second": {"r²SCAN+rVV10": [11.6, 13.0, "at once"], "rev-vdW-DF2": ["at once", "at once", "at once"], "optB88-vdW": [11.1, 12.7, "at once"], "HSE06-D3(BJ)": [8.8, 10.9, 12.1], "ωB97M-V": [10.4, 12.1, 13.2]}}}, "fastest_reaction_by_r²SCAN+rVV10_at_400_C": {"equation": "O–H* + TiI₄ → O–TiI₃* + HI", "sort": "exchange of its I with the face's O–H", "lengths_at_its_top_Å": {"O–H, parting": 1.11, "H–I, forming": 2.01, "Ti–O, forming": 1.94}, "reaction_energy_with_the_by_product_in_the_gas_eV": {"r²SCAN+rVV10": -0.48, "rev-vdW-DF2": -0.46, "optB88-vdW": -0.64, "HSE06-D3(BJ)": -0.74, "ωB97M-V": -0.68, "spread": "0.28 eV (58%)"}, "desorption_barrier_of_the_by_product_eV": {"r²SCAN+rVV10": 0.24, "rev-vdW-DF2": 0.22, "optB88-vdW": 0.32, "HSE06-D3(BJ)": 0.34, "ωB97M-V": 0.26, "spread": "0.12 eV (50%)"}, "vibrations": "calculated", "log10_prefactor_per_second_at_400_C": 12.3, "notes_on_the_results": {"doubts": ["A path with a saddle 0.10 eV lower was passed over, for its poorer product or its other stages."]}}}}, "inhibitor_on_the_clean_surfaces": {"Cu(111)": {"cell": "0.88 nm², 64 atoms before the gas, 4×4 k-points and 510 eV", "whole_molecule": {"held_by": "1 bond between its S and the face's Cu", "shortest_distances_Å": {"its S to the face's Cu": 2.34}, "bader_charge_of_the_bound_molecule_e": 0.05, "binding_energy_eV": {"r²SCAN+rVV10": -1.14, "rev-vdW-DF2": -0.9, "optB88-vdW": -1.0, "spread": "0.24 eV (21%)"}, "vibrations": "calculated", "desorption": {"log10_prefactor_per_second_at_400_C": 17.0, "log10_rate_constant_per_second": {"r²SCAN+rVV10": [7.0, 9.3, 10.7], "rev-vdW-DF2": [9.3, 11.1, 12.1], "optB88-vdW": [8.4, 10.4, 11.6], "spread": [2.3, 1.8, 1.4]}}}, "fastest_reaction_by_r²SCAN+rVV10_at_400_C": {"equation": "BuSH → SBu* + H*, by S–H scission", "doubts": ["Some of these results are doubtful; see the notes after them."], "sort": "scission of its S–H bond", "lengths_at_its_top_Å": {"S–H, parting": 1.67}, "bader_charge_of_the_gas's_atoms_at_its_end_e": -0.68, "vibrations": "calculated", "log10_prefactor_per_second_at_400_C": 13.2, "notes_on_the_results": {"doubts": ["By r²SCAN+rVV10 at 400 °C its H could return within a second, so its rate holds only if that H is carried off.", "Its reaction energy is that of a lower form of the product, to which no way was calculated."]}}, "other_reactions": [{"equation": "BuSH → SH* + C₄H₉*", "doubts": ["Some of these results are doubtful; see the notes after them."], "notes_on_the_results": {"doubts": ["At 400 °C its product mostly falls back.", "Its reaction energy is that of a lower form of the product, to which no way was calculated."]}}]}, "SiO₂": {"cell": "1.45 nm², 101 atoms before the gas, 1×1 k-points and 540 eV", "whole_molecule": {"held_by": "2 hydrogen bonds between its S and the face's H", "shortest_distances_Å": {"its S to the face's H": 2.17}, "bader_charge_of_the_bound_molecule_e": 0.09, "binding_energy_eV": {"r²SCAN+rVV10": -0.94, "rev-vdW-DF2": -0.9, "optB88-vdW": -1.14, "HSE06-D3(BJ)": -1.03, "ωB97M-V": -0.94, "spread": "0.24 eV (26%)"}, "vibrations": "calculated", "desorption": {"log10_prefactor_per_second_at_400_C": 17.2, "log10_rate_constant_per_second": {"r²SCAN+rVV10": [9.5, 11.2, 12.3], "rev-vdW-DF2": [9.9, 11.6, 12.6], "optB88-vdW": [7.5, 9.7, 11.1], "HSE06-D3(BJ)": [8.6, 10.6, 11.8], "ωB97M-V": [9.5, 11.3, 12.3], "spread": [2.4, 1.9, 1.5]}}}, "fastest_reaction_by_r²SCAN+rVV10_at_400_C": {"equation": "OH* + BuSH → SBu* + H₂O", "sort": "condensation of its S–H with the face's O–H group", "lengths_at_its_top_Å": {"S–H, parting": 1.68, "Si–O, parting": 1.74, "H–O, forming": 1.16, "Si–S, forming": 2.47}, "desorption_barrier_of_the_by_product_eV": {"r²SCAN+rVV10": 0.2, "rev-vdW-DF2": 0.06, "optB88-vdW": 0.13, "HSE06-D3(BJ)": 0.06, "ωB97M-V": 0.17, "spread": "0.14 eV (70%)"}, "vibrations": "calculated", "log10_prefactor_per_second_at_400_C": 11.9}, "other_reactions": [{"equation": "BuSH → SBu* + H*, by S–H scission, opening one of the face's Si–O bonds", "notes_on_the_results": {"doubts": ["At 400 °C its product mostly falls back.", "A path with a saddle 0.12 eV lower was passed over, for its poorer product or its other stages."]}}]}}, "inhibitor_layers": {"Cu(111)": {"form": "a layer of C₄H₉S from BuSH, held by S–Cu bonds (BuSH → C₄H₉S* + ½ H₂)", "molecules_in_the_cell": 9, "molecules_per_nm2": 6.1, "height_Å": 7.9, "bonds_to_the_face": {"S–Cu": {"for_each_molecule": 3.0, "mean_Å": 2.31}}, "share_of_the_face_hidden_from_above": 0.97, "widest_opening_from_above_Å": 0.4, "widest_opening_with_one_missing_Å": 2.2, "energy_of_adding_the_first_eV": {"r²SCAN+rVV10": -1.59, "rev-vdW-DF2": -1.2, "optB88-vdW": -1.23, "spread": "0.39 eV (25%)"}, "loss_by_heat": {"equation": "C₄H₉S* → C₄H₉* + S*", "doubts": ["Some of these results are doubtful; see the notes after them."], "reaction_energy_eV": {"r²SCAN+rVV10": 1.39, "rev-vdW-DF2": 1.29, "optB88-vdW": 1.25, "spread": "0.14 eV (10%)"}, "vibrations": "calculated and estimated", "log10_rate_of_crossing_its_top_per_molecule_per_second": {"r²SCAN+rVV10": [-1.6, 1.6, 3.7], "rev-vdW-DF2": [-0.5, 2.5, 4.4], "optB88-vdW": [-0.3, 2.7, 4.6], "spread": [1.3, 1.1, 0.9]}, "notes_on_the_results": {"doubts": ["By r²SCAN+rVV10 at 400 °C its product mostly falls back, so its rate of crossing is an upper limit on its decomposing by this path.", "In C₄H₉S* → C₄H₉* + S* nothing was followed to the gas. Its products lie where the path ended, which may be far above their lowest places. So the molecule may decompose nearly as fast as it crosses that top."]}}, "loss_by_NH₃": {"equation": "C₄H₉S* + NH₃ → BuSH + NH₂*", "doubts": ["Some of these results are doubtful; see the notes after them."], "reaction_energy_with_the_by_product_in_the_gas_eV": {"r²SCAN+rVV10": 2.44, "rev-vdW-DF2": 2.21, "optB88-vdW": 2.37, "spread": "0.23 eV (9%)"}, "vibrations": "calculated", "log10_rate_per_molecule_per_second": {"r²SCAN+rVV10": [-15.4, -10.5, -7.8], "rev-vdW-DF2": [-13.3, -9.6, -7.5], "optB88-vdW": [-14.7, -10.0, -7.4], "spread": [2.1, 0.9, 0.4]}, "notes_on_the_results": {"doubts": ["A stretch of its way has no located saddle, and a higher one may lie there.", "This is of NH₃'s binding. No bound state of the whole molecule was found."]}}}, "SiO₂": {"form": "a layer of C₄H₉S from BuSH, held by S–Si bonds, in place of some of the face's OH (BuSH + OH* → C₄H₉S* + H₂O)", "molecules_in_the_cell": 5, "molecules_per_nm2": 3.4, "height_Å": 3.5, "bonds_to_the_face": {"S–Si": {"for_each_molecule": 1.0, "mean_Å": 2.11}}, "share_of_the_face_hidden_from_above": 0.94, "widest_opening_from_above_Å": 1.6, "widest_opening_with_one_missing_Å": 2.4, "face's_protons_left_in_the_cell": {"O–H": 1}, "energy_of_adding_the_first_eV": {"r²SCAN+rVV10": 0.24, "rev-vdW-DF2": 0.19, "optB88-vdW": 0.06, "HSE06-D3(BJ)": 0.06, "ωB97M-V": 0.2, "spread": "0.18 eV (75%)"}, "notes_on_the_results": {"doubts": ["By r²SCAN+rVV10 this form wouldn't be taken up in 100 s at 100 Pa and then stay for a second, between 100 and 300 °C, so the layer may not form.", "At 200 °C, with the inhibitor at 100 Pa and what it gives off at 0.1 Pa, this layer's free energy is about 1.7 eV a cell above that of the clean face, by r²SCAN+rVV10 and a lone molecule's thermal terms. So it would fill only with more of the inhibitor, or less of that gas."]}}}, "precursor_on_a_full_layer": {"Cu(111)": {"note": "These take the layer as given, though r²SCAN+rVV10 doesn't show it to stay at 400 or 550 °C.", "cell": "1.48 nm², with 234 atoms in the slab and its layer, 2×2 k-points and a cutoff of 510 eV", "whole_molecule": {"held_by": "no bond or hydrogen bond, going by distances", "shortest_distances_Å": {"its I to an inhibitor's H": 3.27}, "height_of_its_Ti_above_the_undisturbed_layer's_highest_heavy_atom_Å": 4.2, "bader_charge_of_the_bound_molecule_e": -0.28, "binding_energy_eV": {"r²SCAN+rVV10": -0.62, "rev-vdW-DF2": -0.56, "optB88-vdW": -0.75, "spread": "0.19 eV (31%)"}, "vibrations": "estimated", "desorption": {"log10_rate_constant_per_second": {"r²SCAN+rVV10": [12.8, "at once", "at once"], "rev-vdW-DF2": ["at once", "at once", "at once"], "optB88-vdW": [11.5, 12.8, "at once"]}}}}, "SiO₂": "It wasn't calculated, since this layer isn't shown to stay at any of these temperatures, by any of the methods."}, "precursor_on_a_layer_with_one_molecule_missing": {"Cu(111)": {"note": "These take the layer as given, though r²SCAN+rVV10 doesn't show it to stay at 400 or 550 °C.", "cell": "1.48 nm², with 220 atoms in the slab and its layer, 2×2 k-points and a cutoff of 510 eV", "whole_molecule": {"held_by": "no bond or hydrogen bond, going by distances", "shortest_distances_Å": {"its I to an inhibitor's H": 3.12}, "height_of_its_Ti_above_the_undisturbed_layer's_highest_heavy_atom_Å": 2.0, "bader_charge_of_the_bound_molecule_e": -0.32, "binding_energy_eV": {"r²SCAN+rVV10": -0.94, "rev-vdW-DF2": -0.77, "optB88-vdW": -1.05, "spread": "0.28 eV (30%)"}, "vibrations": "estimated", "desorption": {"log10_prefactor_per_second_at_400_C": 17.4, "log10_rate_constant_per_second": {"r²SCAN+rVV10": [9.7, 11.4, 12.5], "rev-vdW-DF2": [11.3, 12.7, "at once"], "optB88-vdW": [8.6, 10.6, 11.8], "spread": [2.7, 2.1, null]}}}}, "SiO₂": "It wasn't calculated, since this layer isn't shown to stay at any of these temperatures, by any of the methods."}, "comparison": {"about": "These are calculated steps on ideal slabs, and no forecast of whether or where a film grows, even where the methods agree. A rule that we built on such steps called 22 of 50 published cases of selective deposition rightly (44%), where always saying “no selectivity” gets 25. What follows comes from the same states as the rates above. The precursor's uptake is how often an empty site gains it for at least a second. Where the bound molecule stays that long, every collision is assumed to count, less any that a calculated saddle before that state turns back. Otherwise it's the collisions times the chance of its likeliest reaction that leaves its central atom there. It has a range where a product can fall back or carry that atom off, or where the whole molecule, if it ignored its neighbours, would fill most sites but leaves within a second, as the further step that uses that state up takes a second or no time. Where r²SCAN+rVV10 has a by-product leave within that second, its calculated exit is the further step, and gives no range. By our own criterion the inhibitor stays where a lone molecule takes the layer's form within 100 s at 100 Pa, and then can't return to the gas within a second. A form that loses an H to a metal, or an acidic one to a bare metallic nitride's N or a metal's adsorbed O (whose hop to the metal is assumed), stays instead unless it's over 0.2 eV uphill in free energy, with that H adsorbed or gone as H₂ at 0.1 Pa, and always where we lack the H's energy. The layer is then taken to be complete, unless heat removes one of its molecules, or takes one over the top of a scission on a metal (other than a β hydrogen's), within a second, which may only thin it, and the precursor then has no rate. Nor has it where a form that wouldn't last crosses such a top, or loses one of two fragments other than H, sooner than it returns to the gas. Otherwise, where no form stays the surface is taken to be clean, though a few molecules may still break there, and where only another form does, whose layer wasn't calculated, the precursor has no rate. A layer is full by our own cut-off on what a further molecule gains, and a missing molecule's site is as it was before the inhibitor came. Further bonds, cross-links and reactions of a molecule's leftover ligands are left out, and only a few sorts of loss were searched. A form that has given off a by-product is assumed not to return, though on a hydroxylated oxide it might, by taking a neighbouring OH's proton.", "the_inhibitor's_fate": {"Cu(111)": {"r²SCAN+rVV10": ["stays", "may decompose", "thins or decomposes"], "rev-vdW-DF2": ["stays", "thins or decomposes", "thins or decomposes"], "optB88-vdW": ["stays", "thins or decomposes", "thins or decomposes"]}, "SiO₂": {"r²SCAN+rVV10": ["reacts too slowly to stay", "reacts too slowly to stay", "reacts too slowly to stay"], "rev-vdW-DF2": ["reacts too slowly to stay", "reacts too slowly to stay", "reacts too slowly to stay"], "optB88-vdW": ["reacts too slowly to stay", "reacts too slowly to stay", "reacts too slowly to stay"], "HSE06-D3(BJ)": ["reacts too slowly to stay", "reacts too slowly to stay", "reacts too slowly to stay"], "ωB97M-V": ["reacts too slowly to stay", "reacts too slowly to stay", "reacts too slowly to stay"]}}, "log10_of_the_precursor's_uptake_on_Cu(111)_over_that_on_SiO₂": {"without the inhibitor": {"r²SCAN+rVV10": [2.6, 3.3, 3.7], "rev-vdW-DF2": [3.2, 3.4, "1.0 to 4.1"], "optB88-vdW": [1.1, 1.6, "-0.6 to 2.7"], "spread": [2.1, 1.8, 4.3]}}, "at_400_C": {"the inhibitor": "By r²SCAN+rVV10, on Cu(111) the inhibitor may decompose, and on SiO₂ it reacts too slowly to stay. On Cu(111) the layer's form lasts only if the H that it loses is carried off. On Cu(111) heat breaks up a better-held molecule of the layer in very roughly 10^-2 s (C₄H₉S* → C₄H₉* + S*, +1.4 eV), though its fragments lie so high, where its path ended, that they would nearly always rejoin. What that leaves can differ from the calculated gap.", "without the inhibitor": "By r²SCAN+rVV10, on Cu(111) the precursor binds by 3.2 eV and stays, and is assumed to be taken up at every collision, which is an upper limit, as any barrier on its way in is left out. On SiO₂ the precursor is taken up by reacting (O–H* + TiI₄ → O–TiI₃* + HI), at about 10^1 s⁻¹. On SiO₂ that reaction may have an easier way than the one that is given, so the rate may be too low. Its calculated uptake is at least tenfold faster on Cu(111) by all 3 methods. It's over 1 s⁻¹ on both by all 3 methods."}}, "run_times": {"about": "Measured hours of all the calculations that this pair draws on, most of which other records share. A card is a GPU.", "programs": ["dft", "dft", "PET-MAD-S 1.6.0", "dft-python", "simple-dftd3 1.7"], "r²SCAN+rVV10": {"core_hours": 2215.38}, "rev-vdW-DF2": {"core_hours": 187.23}, "optB88-vdW": {"core_hours": 192.09}, "HSE06-D3(BJ)": {"core_hours": 16.46, "card_hours": 0.09}, "ωB97M-V": {"core_hours": 15.28, "card_hours": 0.16}, "searches, and other runs": {"core_hours": 668.2, "card_hours": 0.22}}}